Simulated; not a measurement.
{"formula": "Ba2PdHfO6", "space_group": "Fm-3m", "property": "effective masses", "method": {"name": "r²SCAN without spin–orbit coupling or phonons, as the bare bands' conductivity masses, averaged over each edge's carriers at 300 K", "program": "The DFT code and BoltzTraP2 26.3.1"}, "notes": ["The distance to the next band is the least at one k-point, among the states within 0.1 eV of the edge.", "The remaining notes are on the crystal's structure and ground state.", "In our tests on compounds of Rh, Ir, Pd, Pt or Au with oxygen or a halogen, the gap in r²SCAN was typically 30 to 50% narrower than HSE06's, which may itself be too wide."], "caution": "Some of these results are doubtful; see the notes after them.", "structure": {"cell": {"a": 8.168}, "sites": [["Ba", "8c", 0.25, 0.25, 0.25], ["Pd", "4a", 0, 0, 0], ["Hf", "4b", 0.5, 0.5, 0.5], ["O", "24e", 0.2469, 0, 0]], "relaxed_in": "r²SCAN", "starting_structure": "a calculated one from the Alexandria database"}, "values": {"electron_mass_mₑ": 0.48, "electron_density_of_states_mass_mₑ": 4.4, "effective_density_of_conduction_states_at_300_K_per_cm3": 2.3e+20, "conduction_bottom_at": "X", "distance_to_the_next_conduction_band_eV": 0.0, "hole_mass_mₑ": 3.8, "hole_density_of_states_mass_mₑ": 14, "effective_density_of_valence_states_at_300_K_per_cm3": 1.2e+21, "valence_top_at": "X", "distance_to_the_next_valence_band_eV": 0.0}, "ground_state": {"method": "r²SCAN", "program": "dft", "energy_above_hull_meV_per_atom": 25, "magnetic_order": "none"}, "notes_on_the_results": {"notes": ["Two bands meet at the valence top.", "The gap of these bands, 1.53 eV, is well under HSE06's with spin–orbit coupling, 2.85, so their edges may be other states than the real ones, or have other shapes."], "on_the_method": {"known_error": "We have no test on bands as narrow as its holes', whose masses depend strongly on the functional, and whose real carriers often hop as small polarons."}}, "run_times": {"this_property": ["r²SCAN single point with band energies, 3 runs (10 atoms, 4×4×4 k-mesh): from 6 s (bands at 1 k-point) to 15 s (bands at 116 k-points) on 4 vCPUs (AMD EPYC), summing to 28 s.", "r²SCAN single point with band energies, 4 runs (10 atoms, 4×4×4 k-mesh): from 7 s (bands at 243 k-points) to 17 s (bands at 320 k-points) on 16 vCPUs (AMD EPYC), summing to 48 s.", "BoltzTraP2, band interpolation and Boltzmann transport (10 atoms, 5 bands, 589 irreducible k-points): 16 s on 4 vCPUs (AMD EPYC).", "Together these used 16 vCPU-minutes."]}}